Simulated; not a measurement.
{"formula": "Ti2CoRh", "space_group": "P4/mmm", "property": "altermagnetism and spin splitting", "method": {"name": "r²SCAN", "program": "dft", "known_error": "Its classing of a given order agreed with a second analysis for all 137 antiferromagnets in our tests, so it is as sure as the calculated order and structure."}, "notes": ["The remaining notes are on the crystal's structure and ground state.", "r²SCAN can give a metal moments that are too large, or that the real one lacks, and can choose the wrong order."], "caution": "The crystal's structure or ground state is in some doubt; see the notes after the results.", "structure": {"cell": {"a": 3.001, "c": 6.24}, "sites": [["Ti", "2g", 0, 0, 0.2383], ["Co", "1c", 0.5, 0.5, 0], ["Rh", "1d", 0.5, 0.5, 0.5]], "relaxed_in": "r²SCAN", "starting_structure": "a calculated one from the Alexandria database"}, "values": {"is_altermagnet": false, "largest_spin_moment_within_a_sphere_μB": 1.55}, "ground_state": {"method": "r²SCAN", "program": "dft", "energy_above_hull_meV_per_atom": 0, "magnetic_order": "antiferromagnetic"}, "notes_on_the_results": {"notes": ["In the calculated order, spins are parallel out to 6.00 Å, and opposed in all of the Co–Co pairs at 6.24 Å and in none at 6.71 Å. The real crystal's pattern can be another.", "It isn't an altermagnet, since a translation takes one spin's atoms to the other's, which makes the two spins' bands the same at every k-point. None of the orders that were searched is one.", "The remaining notes are on the crystal's structure and ground state.", "Against the structure on which the magnetic orders were first compared, the lowest one's relaxation strains the crystal by up to 2.0%."]}}